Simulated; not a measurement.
{"fragment": "HBr", "formula": "HBr", "covered_by": "Br*, 10 in the cell, or 7.2 a nm²", "face": "Al₃Ta(110)", "about": "Part of a network of reactions for the thermal atomic layer deposition of Al3Ta on itself. The slab was cut from the crystal at rev-vdW-DF2's lattice (a = 3.846, c = 8.550 Å), and is 8.1 Å thick, with its lowest 57% of atoms held and Al outermost. In rev-vdW-DF2 it had the lowest surface energy of 23 endings of 9 low-index faces that aren't polar, each in its smallest cell, at chemical potentials midway between those of the film's equilibria with its two neighbouring solids. In rev-vdW-DF2's tests of this slab with Cl, CO and an adatom, a finer k-mesh than the energies' moved an energy of adsorption by up to 0.01 eV (0.7%), a wider cell (where the site was the same) by 0.01 eV (0.6%), and more held layers by 0.04 eV (2.3%), where the percentages are of those energies' mean size.", "method": "Plane-wave PAW DFT in our DFT code. rev-vdW-DF2 made the structures and vibrations, from starts that learned potentials proposed, and r²SCAN+rVV10, optB88-vdW and RPBE are single points on those structures. optB88-vdW is close kin to rev-vdW-DF2, so their agreement shows little. RPBE has no dispersion, so it binds large fragments too weakly, to the slab and to each other. A star marks what is adsorbed. Energies are electronic, with no zero-point energy unless they say so. PET-MAD ran with D3 dispersion. The slab is Al66Ta18, with its lowest 48 atoms held, in a cell of 1.40 nm² by 27.5 Å, with a dipole correction. Its k-mesh is 2×2 shifted for structures and 3×3 for energies, which are extrapolated from a Gaussian smearing of 0.2 eV. Each energy had a search for lower electronic states. rev-vdW-DF2's also tested for a magnet, and the other methods have spin only where it found one. In a bond or a structure the slab's atoms are marked (s) and the layer's (l), and z is from the slab's highest atom under the layer alone. Atoms count as bonded within 1.22 times the sum of their covalent radii plus 0.1 Å, and hollows of different stacking aren't told apart. Wavenumbers are with the slab held still, so by the reduced mass the stretch of a bond to one of its atoms is too low, by up to about half where that atom is much the lighter. The layer is held still too, so the stretch of a heavy atom's bond to one of its light atoms can be several times too low. The layer's copies are spectators, and whatever the equation names is added to them. Every structure has that same count, which stay whole on the slab but are arranged anew, and its energy is taken against the layer alone, as its own search arranged it, which needn't be the lowest way. What is added can squeeze the spectators into the rest of a small cell, which can cost more than on a wide face at this coverage. Only a metal atom that is added, bare or in a complex, may bond to spectators, and not if one of its ligands is their like. Any other bond to one counts as another species, and so as another step. Whether such a layer would form, or last at a process's temperature, isn't tested here.", "the_layer_alone_in_rev-vdW-DF2": {"copies_by_their_bonds": {"Br to 2 Al": 8, "Br to 2 Al and 1 Ta": 1, "Br to 1 Al": 1}, "it_rebuilds_the_face": "It moves atoms of the slab by up to about 1.6 Å."}, "known_errors": ["Against 9 binding energies of H, O and small molecules on Ru, Rh and Ir, derived from measurements, the mean absolute error was 0.33 eV (29% of the mean size) in rev-vdW-DF2, 0.49 (43%) in r²SCAN+rVV10, 0.33 (29%) in optB88-vdW and 0.29 (25%) in RPBE. In rev-vdW-DF2, all of them were too strong. RPBE's error is mostly that of NH₃ and two alkanes, which it binds too weakly or not at all. In rev-vdW-DF2, 7 differences between them of over 0.2 eV (0.61 on average) were 25% off, and 100% had the right sign. So rev-vdW-DF2 missed our pass mark (0.2 eV and 25%, with differences under 50% off and 85% right in sign). Trends between faces are barely tested. No measured case had a halogen, a precursor or a large ligand, or was on Mo or a compound.", "That check is of clean faces. Among spectators only two values were checked, water's binding among O on Ru and CO's barrier to burning among O on Rh (with 0.44 of a layer, against the measured 0.5), and the mean absolute error was 0.18 eV (20% of the mean size) in rev-vdW-DF2, 0.33 (37%) in r²SCAN+rVV10, 0.18 (21%) in optB88-vdW and 0.27 (30%) in RPBE. These are too few for a pass.", "A lower arrangement may exist. A fragment that is no step's reactant has seldom had such a start.", "Of 161 random states and tops on covered faces, a search twice as long from another seed found one lower by over 0.1 eV for 29 (18%), by 1.12 eV at most, and only a higher one for 25. It found one for 1 of the 2 that had none.", "In 14 random cases with no spin in the narrower cells, VASP's r²SCAN+rVV10 gave the saddles' heights over their two ends within 0.008 eV of this program's on average (1.0% of their mean size), and 0.04 eV at worst."], "search": "The learned potential PET-MAD relaxed 124 starts, and then 64 changes to the lowest. Some were set aside, as one of the slab's atoms left its site (12 starts); it broke up (11 starts); it bonded to a spectator (5 starts); a spectator rose out of contact with the slab (4 starts). Another learned potential relaxed the lowest again. DFT relaxed 4 of the proposed structures.", "reaction": "HBr(g) → HBr*", "its_energy_eV": {"covered": {"rev-vdW-DF2": -0.24, "r²SCAN+rVV10": -0.25, "optB88-vdW": -0.28, "RPBE": 0.03, "range": "0.31 eV, 155% of their mean size (0.04 eV without RPBE)", "signs": "too near zero to tell"}, "clean": {"rev-vdW-DF2": -0.31, "r²SCAN+rVV10": -0.3, "optB88-vdW": -0.33, "RPBE": -0.03}}, "rise_from_the_clean_face_eV": {"rev-vdW-DF2": 0.07, "r²SCAN+rVV10": 0.05, "optB88-vdW": 0.05, "RPBE": 0.06, "range": "0.02 eV, of values near zero (0.02 eV without RPBE)", "signs": "agree"}, "in_rev-vdW-DF2": {"bonded": "it lies clear of the slab", "bonded_on_the_clean_face": "no bond to the slab", "bonds_to_the_slab_Å": "none, and the nearest contact is 4.18 Å", "own_bonds_Å": {"Br1–H2": 1.45}, "bader_charge_e": -0.04, "bader_charges_e": {"Br1": -0.18, "H2": 0.15}, "work_function_eV": {"the_layer_alone": 5.25, "with_it": 5.46}, "wavenumbers_cm-1": "16 30 43 274 293 2320", "to_the_nearest_spectators_Å": ["H2–Br(l) 2.47", "Br1–Br(l) 3.94", "Br1–Br(l) 4.10"], "structure_Å": "Br1 0.00 0.00 4.03; H2 -0.55 0.84 2.99; Br(l) -1.51 2.61 1.56; Br(l) -0.24 -2.71 1.17; Br(l) 2.18 2.07 1.24"}, "notes_on_the_results": {"doubts": ["HBr*, with the layer, moves an atom of the slab by about 1.59 Å, so it doesn't simply lie on the face as that was cut."]}, "run_times": ["a search for a fragment's layers with the learned potential PET-MAD (100 atoms): 2,437 s on 16 vCPUs (AMD EPYC).", "anneals by molecular dynamics, and relaxations with a learned potential, and not DFT (94 atoms): 85 s on one shared H100.", "relaxations with a learned potential, and not DFT, 2 runs (94 to 96 atoms): 1 to 2 s each on one shared H100.", "rev-vdW-DF2 relaxation of a slab in our DFT code, 8 runs (94 to 96 atoms): 61 to 248 s each on 16 vCPUs (AMD EPYC, Intel Xeon).", "rev-vdW-DF2 single point on a slab in our DFT code, with a search for lower electronic states, 4 runs (94 to 96 atoms): 32 to 289 s each on 16 vCPUs (AMD EPYC).", "a search for a fragment's poses with the learned potential PET-MAD (86 atoms): 99 s on 16 vCPUs (AMD EPYC).", "a search for a fragment's poses among spectators with the learned potential PET-MAD (96 atoms): 719 s on 16 vCPUs (Intel Xeon).", "r²SCAN+rVV10 single point on a slab in our DFT code, with a search for lower electronic states, 2 runs (94 to 96 atoms): 155 to 236 s each on 16 vCPUs (AMD EPYC, Intel Xeon).", "optB88-vdW single point on a slab in our DFT code, with a search for lower electronic states, 2 runs (94 to 96 atoms): 83 to 217 s each on 16 vCPUs (Intel Xeon).", "RPBE single point on a slab in our DFT code, with a search for lower electronic states, 2 runs (94 to 96 atoms): 56 to 85 s each on 16 vCPUs (Intel Xeon).", "rev-vdW-DF2 force constants of an adsorbate by finite differences in our DFT code (96 atoms): 393 s on 16 vCPUs (Intel Xeon)."]}